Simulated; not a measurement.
{"formula": "Y(CN2)F", "space_group": "P2_1/m", "property": "point defect", "of": {"defect": "interstitial F"}, "method": {"name": "HSE06 supercell at one k-point, with the atoms held where r²SCAN left them after a search in PBEsol, and corrected for its size", "program": "VASP 6.6.1, with our DFT code for the band gap and the permittivities, and pydefect 0.10.1 for the correction", "known_error": "This sort of defect wasn't checked systematically, but donors' levels deeper than 0.1 eV were 0.3 eV from measured ones on average, and anion vacancies' 0.5 eV; it binds localised holes less deeply than our study in r²SCAN, by up to 2 eV in the widest gaps."}, "notes": ["Charges from +1 to −1 were calculated, in a supercell of 80 atoms whose images lie 10.5 Å apart. There, at one mean-value k-point, away from Γ, VASP relaxed eight defect structures with PBEsol, and then, with r²SCAN, the best at each charge that the defect held. A relaxation stops, often at its first step in the second functional, once it is predicted to gain under 4 meV more in the first or 8 meV in the second, and that gain is counted. One that runs out of steps may have up to 50 meV left. The size correction (after Kumagai and Oba) uses a static permittivity of 8.2 to 13.9 by axis.", "Only its likeliest places were calculated, so a lower one may have been missed. Only the nearest neighbours are listed, so longer bonds may be left out.", "The remaining notes are on the crystal's structure and ground state.", "The gap in r²SCAN is typically 20 to 30% too narrow, by our tests."], "caution": "Some of these results are doubtful; see the notes after them.", "structure": {"cell": {"a": 5.421, "b": 3.504, "c": 6.452, "beta": 97.38}, "sites": [["Y", "2e", 0.1443, 0.25, 0.2687], ["C", "2e", 0.3517, 0.25, 0.8318], ["N", "2e", 0.1381, 0.25, 0.8803], ["N", "2e", 0.5595, 0.25, 0.7831], ["F", "2e", 0.8346, 0.25, 0.4867]], "relaxed_in": "r²SCAN", "starting_structure": "a calculated one from the Alexandria database"}, "values": {"host_band_gap_eV": 4.56, "stable_charges": [0, -1], "further_charges_may_be_stable": true, "transition_levels": [{"charges": "0/-1", "above_valence_band_eV": null, "below_conduction_band_eV": null}]}, "ground_state": {"method": "r²SCAN", "program": "our DFT code", "energy_above_hull_meV_per_atom": 12, "magnetic_order": "none"}, "notes_on_the_results": {"notes": ["VASP then ran HSE06 on three of the defect's structures and on the perfect cell, with the atoms held. Those are the states that were stable in r²SCAN or might become so, and the hybrid hasn't tested any other charge. The valence-band top is the perfect cell's highest level, moved by r²SCAN's step from its k-point to the true top, and the gap of 4.6 eV is HSE06's by our DFT code.", "As the Fermi level rises through the gap, the defect's charge goes from 0 to −1. (0/−1) isn't settled: at a charge of 0, the study in r²SCAN, with self-interaction taken out, traps its hole, and the hybrid binds it less than that study does, and by under 0.6 eV if at all, on a structure from that study. It isn't known whether the defect can turn positive.", "Counting from the valence-band top, the study from r²SCAN's energies, in the same gap, has (0/−1) at 1.15 eV. That study's energy at a charge of 0 isn't plain r²SCAN's, whose self-interaction tends to spread a carrier. The trapped hole's energy is taken from its orbital, as calculated in the same structure without that carrier.", "At a charge of −1, it has 2 Y at 2.23 Å, 2 F at 2.30 Å, 2 N at 2.42 Å and 2 C at 2.70 Å.", "With self-interaction taken out, the study in r²SCAN traps a hole 1.15 eV from the valence-band top, at a charge of 0. Methods can differ by half an eV or more on such a carrier, even on one structure.", "These further numbers aren't settled. A state at a charge of 0 isn't counted, since a carrier is bound less than in r²SCAN with its self-interaction taken out. If it is counted, then by HSE06's own states, at 0 and −1, (0/−1) lies 0.52 eV above the valence-band top.", "No starting structure put a second hole into the first one's distortion, so a state with two may lie lower than any here, which would deepen its level or add one.", "HSE06 often makes so wide a gap too narrow, by a few tenths of an eV or, in the widest, by over 2 eV, so levels may lie further from one edge or both than is given, and one just inside the true gap may be missed."]}, "run_times": {"this_property": ["Our DFT code, r²SCAN single point (10 atoms, 80 k-points): 6 s on 4 vCPUs (Intel Xeon).", "Our DFT code, HSE06 single point with band energies (10 atoms, 48 k-points, bands at 1 k-point): 19 s on 16 vCPUs (AMD EPYC).", "Our DFT code, r²SCAN single point with band energies (10 atoms, 160 k-points, bands at 4 k-points): 9 s on 4 vCPUs (Intel Xeon).", "Our DFT code, r²SCAN DFPT Γ-point phonons, permittivity and Born charges with their ground state (10 atoms, 80 k-points, further k-points of its own for the field's response): 14 s on 16 vCPUs (AMD EPYC).", "pydefect, finite-size charge corrections, 16 runs: 2 to 5 s each on 4 vCPUs, summing to 46 s.", "Its runs, timed or not, include those on the perfect crystal, and the semilocal search for the defect's structures."]}}